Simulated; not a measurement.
{"formula": "PuSBr", "space_group": "Pmmn", "property": "orbital make-up of the electronic states", "method": {"name": "r²SCAN+rVV10, with Löwdin's projections of the states", "program": "our DFT code", "known_error": "In our tests on 61 crystals, our DFT code and VASP agreed within 0.05 eV on a centre and 1 point on a share nine times in ten, but another choice of orbitals often changes a share by 10 to 60% of itself, and typically moves a centre by 0.1 eV, or by 0.3 for an early metal's d and 0.7 for a metal's p."}, "notes": ["Our DFT code projects the states on free atoms' orbitals, made orthogonal by Löwdin's method, and our own script averages over energy, so counts and shares are approximate.", "A shell's centre is the mean energy of the middle 80% of its filled states, over all its element's atoms, and its marks are the means around their 10% and 90% points. Its count includes its share of the bonds, so a formally empty shell has one too.", "Energies are from the valence-band top, and states are counted down to −12 eV, or −17 for Pu 6d, S 3p and Br 4p. A shell may have gaps between its marks, so its centre is a mean and needn't be a level. Weight in a distant band can pull a mark far out, and the centre too.", "In reality the 5f states of Pu are much changed by spin–orbit coupling and by correlation, which are left out, so their figures are only a rough guide.", "The shares of the highest filled and the lowest empty state are means over any states that are degenerate with them. Those within 0.3 eV can differ, since a flatter band nearby can outweigh that state.", "The rest of the states lies in shells that aren't named, such as most elements' outer s, or in no orbital, as between the atoms. Most metals' empty p shells aren't projected on, so their neighbours' counts and shares take in part of that weight.", "The d shell of Pu is wide enough to take in part of the neighbours' states, so its weight in the filled states can be too high.", "These states are calculated without spin–orbit coupling, which would split Br 4p.", "The remaining notes are on the crystal's structure and ground state.", "A partly filled 5f shell has several states in r²SCAN, and a calculation can end in one that is up to 0.1 eV per atom above the lowest, with another gap and another ranking of the magnetic orders.", "r²SCAN puts the filled 5f levels of plutonium too high and the empty ones too low, so the real gap may be much wider than r²SCAN's.", "r²SCAN+rVV10 can choose the wrong magnetic order, or give one to a crystal that really has none."], "caution": "The crystal's structure or ground state is in some doubt; see the notes after the results.", "structure": {"origin_choice": 2, "cell": {"a": 4.287, "b": 5.427, "c": 7.749}, "sites": [["Pu", "2a", 0.25, 0.25, 0.1586], ["S", "2b", 0.25, 0.75, 0.0738], ["Br", "2b", 0.25, 0.75, 0.591]], "relaxed_in": "r²SCAN+rVV10", "starting_structure": "a calculated one, made by putting other elements into a structure from the Materials Project or the Crystallography Open Database and relaxing it with the learned potential PET-OMat"}, "values": {"filled_shells": {"Pu 6d": {"electrons_per_atom": 1.9, "centre_eV": null, "lower_mark_eV": null, "upper_mark_eV": -2.4}, "Pu 5f": {"electrons_per_atom": 5.3, "centre_eV": -0.7, "lower_mark_eV": -2.2, "upper_mark_eV": -0.1}, "S 3p": {"electrons_per_atom": 4.5, "centre_eV": -2.87, "lower_mark_eV": -4.1, "upper_mark_eV": -1.8}, "Br 4p": {"electrons_per_atom": 5.2, "centre_eV": -3.22, "lower_mark_eV": -4.2, "upper_mark_eV": -2.2}}, "shares_within_0.3_eV_of_the_valence_band_top_percent": {"Pu 5f": 95, "S 3p": 2, "Br 4p": 1, "Pu 6d": 1, "the rest": 1}, "shares_within_0.3_eV_of_the_conduction_band_bottom_percent": {"Pu 5f": 91, "Pu 6d": 4, "S 3p": 3, "Br 4p": 2, "the rest": 1}, "shares_of_the_highest_filled_state_percent": {"Pu 5f": 96, "S 3p": 2, "Pu 6d": 1, "the rest": 1}, "shares_of_the_lowest_empty_state_percent": {"Pu 5f": 96, "Pu 6d": 2, "Br 4p": 1, "the rest": 2}}, "ground_state": {"method": "r²SCAN+rVV10", "program": "our DFT code", "energy_above_hull_meV_per_atom": 51, "magnetic_order": "antiferromagnetic"}, "notes_on_the_results": {"notes": ["Part of Pu 6d lies far down, among the s bands, which pull its lower mark down to −13.5 eV, and can pull its centre too, which comes out at −4.97 eV, so neither is given as a value.", "The remaining notes are on the crystal's structure and ground state.", "The crystal's relaxation moved far from the starting structure.", "The ground state's moments on plutonium are the spins alone, without the orbital moments that spin–orbit coupling brings. The real moments on plutonium, and their order, may be quite different, or they may vanish.", "Against the structure on which the magnetic orders were first compared, the lowest one's relaxation strains the crystal by up to 1.2% and shifts atoms by up to 0.05 Å."]}, "run_times": {"this_property": ["Our DFT code, r²SCAN+rVV10 single point with density of states (12 atoms, 126 k-points, 520-point k-mesh for the density of states, spin-polarised): 91 s on 16 vCPUs (Intel Xeon)."]}}